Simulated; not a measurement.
{"formula": "Nd3Ni6Si2", "space_group": "Im-3m", "property": "optical response and colour of a metal", "method": {"name": "r²SCAN", "program": "our DFT code", "known_error": "In our tests on 21 metals, its reflectance near 633 nm missed the measured one by 4 percentage points in the median, but by 19 to 28 in copper, TiN and AuAl₂, and in an earlier test by 38 in VN."}, "notes": ["The spectrum is that of independent particles, without local fields or spin–orbit coupling. The free electrons' damping isn't calculated, but taken as 0.1 eV. The transitions between bands are smeared by 0.1 eV, and their lifetimes, which would smooth peaks and dips, are left out.", "A reflectance is a flat surface's at normal incidence, and the colour is that of its mirror reflection in daylight. They and ε are means over polarisations. The film is free-standing and has that mean ε, and the sunlight is AM1.5G. The sphere is far smaller than the wavelength, and a value for a range is a mean over photon energy. The dip is the lowest clear local minimum from 390 to 750 nm, and its place is only rough.", "The 4f electrons of Nd are held in the core, so every transition from or to them is missing.", "The lowest plasmon is taken as the first energy at which ε₁ rises through zero with an ε₂ under 2, or under 5 if that zero is sharp. The strongest peak of energy loss can lie far higher. Over 8 eV ε₁ often grazes zero, so the plasmon can be many eV wide, and another zero could have counted. Its energy hasn't been tested against measurement.", "The remaining notes are on the crystal's structure and ground state.", "Nd is calculated as trivalent, with its 4f electrons held in the core, so their moment and levels are left out. Its PAW file is pslibrary's, regenerated with an added f projector that was set by agreement with VASP."], "values": {"unscreened_plasma_energy_of_free_electrons_eV": 1.47, "lowest_plasmon_eV": 14.77, "interband_onset_eV": null, "reflectance_percent": {"450 nm": 49, "550 nm": 63, "633 nm": 69, "650 nm": 69}, "permittivity_at_633_nm": {"ε1": -14, "ε2": 27}, "dip_in_reflectance": {"wavelength_nm": 480, "reflectance_percent": 45}, "interband_ε2": {"0.5 eV": 67, "0.75 eV": 58, "1 eV": 35, "1.25 eV": 31, "1.5 eV": 50, "2 eV": 24, "3 eV": 13, "5 eV": 6.6}, "plasmonic_quality_−ε1/ε2_at_633_nm": 0.53, "colour_CIELAB": {"L*": 83, "a*": 4, "b*": 13, "C*": 14}, "sunlight_absorbed_by_an_opaque_piece_percent": 39, "daylight_through_a_10_nm_film_percent": 26, "absorption_of_a_small_sphere_in_water_um2_per_um3": {"400 to 700 nm": 16, "700 to 1350 nm": 3.1}, "mean_interband_ε2_from_800_to_2500_nm": 45}, "structure": {"cell": {"a": 8.892}, "sites": [["Nd", "12e", 0.2869, 0, 0], ["Ni", "24h", 0, 0.3293, 0.3293], ["Si", "8c", 0.25, 0.25, 0.25]], "relaxed_in": "r²SCAN", "starting_structure": "a calculated one from the Materials Project"}, "ground_state": {"method": "r²SCAN", "program": "our DFT code", "energy_above_hull_meV_per_atom": 33, "magnetic_order_without_4f_moments": "none"}, "notes_on_the_results": {"notes": ["The mean ε₁ first rises through zero at 2.57 eV, but with an ε₂ of 12 that is too damped to count as a plasmon. The lowest zero that is sharp, or has little loss, is the plasmon at 14.77 eV.", "Up to 8 eV, the mean ε₂ of the transitions between bands has local peaks of 53 at 1.6 eV, 15 at 2.8 eV and 6.5 at 6.4 eV. It is already over 1 at 0.3 eV, the lowest energy that is looked at, so no onset is given. A clear window, in which it stays under 1 just above the plasmon, is looked for only where the plasmon lies under 5 eV.", "Between 0.5 and 5 eV, a small sphere of it in water absorbs with its most prominent peak at 2.48 eV, where its cross-section for each volume is 24 μm² per μm³ and ε is −2.3 + 11i. By 5 eV that cross-section has risen further, to 76. The sphere's plasmon needs ε₁ near −3.5 and a small ε₂."]}, "run_times": {"this_property": ["Our DFT code, r²SCAN single point with independent-particle optics (22 atoms, 6×6×6 k-mesh, 345 bands, k·p interpolation between the k-points): 3.3 min on 4 vCPUs (AMD EPYC)."]}}